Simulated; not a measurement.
{"material": "amorphous Si₅₅Zn₃₄P₁₁ oxide", "family": "silicate glasses and oxynitrides", "design": {"base": "Si", "second": "Zn", "second_percent": 34, "third": "P", "third_percent": 11, "fourth": null, "fourth_percent": 0, "nitrogen": 0}, "nominal_atomic_percent": {"O": 63.17, "P": 4.05, "Si": 20.26, "Zn": 12.52}, "method": "One cell of this glass, which learned potentials quenched from the melt and DFT then relaxed. One cell's values scatter about the glass's. Springs kept the hot anions from pairing. So fast a quench leaves more disorder than a real glass has, and the composition may really crystallise or unmix. VASP then calculated the cells in r²SCAN+rVV10 at one k-point, without spin. A cell counts as relaxed if no force is over 0.15 eV/Å. A learned potential proposes how the ions follow a strain or a field, and directions in which it slides are pinned. That can leave one cell's modulus a fifth too high. The moduli are Voigt's averages, an upper bound. Neighbours are counted within 1.32 times the cation's usual distance to its three nearest anions, and their means are over the cations. The mean bond length averages each kind of bond's median. The formation energy is from the elements' crystals and molecules, whose runs had their own cutoff and k-meshes, with no correction. The electrons' responses are plain r²SCAN's. The spectrum is of independent electrons on a finer mesh, with the empty bands raised by HSE06's shift. Tauc's line is fitted where α is 30,000 to 200,000 per cm, and no gap is given where it ends well below the cells' lowest transitions. The index is at 633 nm, from ε∞ in a finite field, with that spectrum's dispersion.", "check_against_measurements": {"summary": "Against measurements on dense films and bulk glasses of oxides and oxynitrides, this method's mean error, and its root-mean-square error in a change, were: density 1% low and 5% (45 cases); Young's modulus 18% low and 21% (29 cases); index 1% high and 3% (34 cases); dielectric constant κ 3% low and 37% (76 cases); Tauc gap 13% low and 23% (31 cases, and 1 with no value). Over amorphous materials of all sorts, they were 1% high and 2% for 50 bond lengths, and 1% high and 13% for 53 coordination numbers. No formation energy or thermal conductivity was compared.", "properties": {"density": {"bar": "met", "least_change_taken_as_resolved": "12%"}, "Young's modulus": {"bar": "missed, with an error in a change of 21% (23% among films), against a bar of 11% and 64% for predicting no change", "least_change_taken_as_resolved": "26%"}, "refractive index": {"bar": "missed, with an error in a change of 4.1% among films, against a bar of 3.5% and 19% for predicting no change", "least_change_taken_as_resolved": "7%"}, "dielectric constant κ": {"bar": "missed, with an error in a change of 37% (45% among films), against a bar of 15% and 90% for predicting no change", "least_change_taken_as_resolved": "57%"}, "Tauc gap": {"bar": "missed, with an error in a change of 23%, against a bar of 9% and 39% for predicting no change", "least_change_taken_as_resolved": "26%"}, "mean bond length": {"bar": "missed, with an error in a change of 2.7% among films, against a bar of 2% and 22% for predicting no change", "least_change_taken_as_resolved": "4%"}, "mean coordination number": {"bar": "missed, with an error in a change of 13% (15% among films), against a bar of 10% and 69% for predicting no change", "least_change_taken_as_resolved": "17%"}}}, "atoms_in_the_cell": {"O": 62, "P": 4, "Si": 20, "Zn": 12}, "density_g_per_cm3": 3.122, "mean_coordination": 4.0, "mean_bond_length_angstrom": 1.733, "formation_energy_ev_per_atom": -2.551, "failures": ["It gave no elastic constants. They came out unstable, which this method's noise can cause."], "structure_from_the_learned_potential": {"cubic_cell_side_angstrom": 10.965, "positions_angstrom": {"O": [[5.552, 1.077, 8.076], [3.476, 2.564, 7.223], [10.355, 0.086, 3.18], [5.358, 0.526, 3.041], [8.345, 9.626, 1.905], [5.3, 9.369, 1.538], [4.996, 0.983, 5.62], [0.18, 4.638, 6.54], [8.054, 10.34, 4.911], [3.237, 2.148, 9.727], [9.161, 7.433, 8.976], [10.423, 0.13, 5.676], [9.852, 3.873, 1.452], [4.658, 6.643, 8.06], [10.429, 5.776, 10.613], [3.361, 10.826, 7.279], [1.767, 10.289, 9.198], [2.835, 5.052, 2.619], [1.948, 3.816, 4.979], [2.985, 10.243, 2.511], [4.747, 6.408, 10.547], [8.464, 0.438, 7.408], [9.823, 7.601, 3.974], [4.307, 9.418, 9.324], [10.874, 2.276, 7.593], [1.556, 2.795, 2.508], [4.846, 6.913, 3.177], [8.151, 2.302, 9.368], [7.24, 3.593, 6.601], [9.847, 4.364, 8.556], [7.034, 0.109, 10.224], [1.159, 8.373, 2.949], [6.73, 7.629, 4.641], [2.657, 8.306, 7.587], [3.652, 2.26, 3.888], [2.875, 8.094, 0.949], [9.623, 8.029, 0.573], [10.154, 10.561, 9.832], [9.834, 2.259, 4.334], [8.174, 6.563, 6.809], [8.083, 4.692, 4.303], [7.304, 8.492, 10.814], [1.486, 3.908, 8.544], [4.006, 4.508, 9.065], [0.514, 8.169, 9.842], [1.216, 1.286, 4.536], [7.668, 7.238, 2.009], [4.267, 7.443, 5.657], [3.753, 3.225, 1.027], [9.396, 8.963, 6.781], [5.655, 5.208, 5.19], [7.22, 8.907, 8.14], [2.534, 5.783, 6.698], [1.368, 4.38, 0.505], [5.825, 2.438, 10.643], [6.264, 2.784, 4.212], [8.007, 1.781, 1.072], [6.449, 5.211, 9.073], [0.991, 6.321, 4.66], [4.179, 0.621, 0.637], [0.123, 6.069, 2.178], [0.978, 9.957, 0.771]], "P": [[8.165, 8.302, 1.071], [0.056, 3.763, 7.841], [10.652, 0.995, 4.413], [5.041, 5.686, 9.24]], "Si": [[10.882, 4.971, 0.978], [2.416, 3.89, 1.637], [4.305, 1.148, 7.063], [8.96, 10.446, 6.213], [4.459, 10.687, 1.949], [4.288, 2.105, 0.016], [1.458, 5.168, 5.659], [8.403, 7.949, 7.609], [3.015, 3.293, 8.61], [1.988, 9.167, 1.791], [5.363, 6.734, 4.69], [7.278, 1.676, 10.604], [6.805, 4.049, 5.1], [2.098, 2.566, 3.999], [3.489, 7.056, 6.998], [0.289, 7.078, 3.408], [3.019, 9.689, 8.373], [10.193, 7.269, 10.183], [0.593, 9.768, 10.163], [5.104, 1.653, 4.171]], "Zn": [[6.204, 8.295, 2.842], [9.148, 3.645, 3.107], [7.219, 1.966, 7.617], [9.058, 0.545, 1.833], [9.725, 1.262, 8.754], [3.471, 6.595, 1.924], [4.682, 8.35, 10.906], [5.955, 10.272, 8.794], [9.08, 9.326, 3.719], [8.377, 6.59, 4.832], [8.038, 4.905, 7.942], [8.339, 9.776, 9.662]]}}, "structure_relaxed_by_dft": {"cubic_cell_side_angstrom": 10.941, "positions_angstrom": {"O": [[5.535, 1.131, 8.109], [3.483, 2.634, 7.244], [10.332, 0.052, 3.178], [5.382, 0.485, 3.073], [8.324, 9.536, 1.912], [5.336, 9.349, 1.532], [5.021, 1.056, 5.648], [0.189, 4.578, 6.494], [8.011, 10.337, 4.879], [3.204, 2.146, 9.739], [9.176, 7.461, 8.932], [10.355, 0.185, 5.667], [9.77, 3.84, 1.33], [4.582, 6.662, 8.134], [10.452, 5.766, 10.526], [3.343, 10.873, 7.259], [1.767, 10.317, 9.187], [2.801, 5.118, 2.555], [2.048, 3.81, 4.995], [3.016, 10.16, 2.554], [4.772, 6.403, 10.605], [8.414, 0.439, 7.415], [9.814, 7.553, 3.946], [4.317, 9.447, 9.276], [10.832, 2.259, 7.59], [1.522, 2.845, 2.533], [4.828, 6.897, 3.173], [8.139, 2.3, 9.401], [7.237, 3.58, 6.569], [9.796, 4.366, 8.495], [7.027, 0.097, 10.236], [1.169, 8.292, 2.893], [6.735, 7.611, 4.635], [2.641, 8.345, 7.555], [3.631, 2.179, 3.841], [2.917, 8.092, 0.885], [9.606, 7.976, 0.566], [10.131, 10.543, 9.849], [9.781, 2.257, 4.243], [8.159, 6.548, 6.782], [8.075, 4.66, 4.248], [7.287, 8.422, 10.787], [1.446, 3.91, 8.538], [3.937, 4.535, 9.149], [0.546, 8.179, 9.835], [1.181, 1.306, 4.534], [7.651, 7.152, 1.992], [4.291, 7.425, 5.685], [3.737, 3.213, 1.067], [9.364, 8.963, 6.732], [5.654, 5.193, 5.181], [7.199, 8.886, 8.122], [2.506, 5.803, 6.711], [1.352, 4.324, 0.466], [5.798, 2.423, 10.656], [6.247, 2.789, 4.158], [7.958, 1.762, 1.148], [6.386, 5.189, 9.045], [0.989, 6.258, 4.621], [4.153, 0.607, 0.679], [0.074, 5.988, 2.153], [1.015, 9.955, 0.793]], "P": [[8.149, 8.22, 1.066], [0.034, 3.749, 7.813], [10.601, 1.004, 4.381], [4.997, 5.683, 9.275]], "Si": [[10.837, 4.927, 0.917], [2.394, 3.906, 1.631], [4.302, 1.214, 7.077], [8.906, 10.452, 6.192], [4.471, 10.64, 1.977], [4.26, 2.089, 0.052], [1.476, 5.145, 5.649], [8.387, 7.941, 7.569], [2.977, 3.312, 8.642], [2.024, 9.113, 1.779], [5.358, 6.72, 4.683], [7.255, 1.67, 10.632], [6.802, 4.034, 5.065], [2.098, 2.56, 4.0], [3.468, 7.072, 7.008], [0.296, 7.01, 3.364], [3.012, 9.723, 8.346], [10.204, 7.265, 10.136], [0.614, 9.777, 10.167], [5.105, 1.642, 4.163]], "Zn": [[6.21, 8.271, 2.84], [9.023, 3.571, 2.968], [7.211, 1.995, 7.636], [9.0, 0.461, 1.836], [9.699, 1.25, 8.769], [3.622, 6.536, 1.748], [4.736, 8.393, 10.844], [5.973, 10.287, 8.729], [9.084, 9.282, 3.742], [8.378, 6.54, 4.792], [7.983, 4.912, 7.921], [8.328, 9.734, 9.666]]}}, "run_times": ["melt and quench on the learned potential PET-MAD-S 1.6 (with VASP's single points, to correct its pressure), 6 runs (98 to 100 atoms): 5,337 to 7,757 s each on 4 vCPUs (AMD EPYC).", "r²SCAN+rVV10 relaxation in VASP, 6 runs (98 to 100 atoms): 488 to 1,727 s each on 16 vCPUs (AMD EPYC, Intel Xeon).", "r²SCAN response to a field in VASP, 4 runs (98 to 100 atoms): 1,098 to 2,400 s each on 16 vCPUs (AMD EPYC, Intel Xeon).", "r²SCAN+rVV10 force constants in VASP, 4 runs (98 to 100 atoms): 1,006 to 1,727 s each on 16 vCPUs (AMD EPYC, Intel Xeon).", "r²SCAN+rVV10 elastic constants in VASP, 5 runs (98 to 100 atoms): 1,805 to 2,602 s each on 16 vCPUs (AMD EPYC, Intel Xeon).", "HSE06 levels in VASP, 4 runs (98 to 100 atoms): 129 to 220 s each on 16 vCPUs (AMD EPYC, Intel Xeon).", "r²SCAN optical spectrum in VASP, 4 runs (98 to 100 atoms): 521 to 713 s each on 16 vCPUs (AMD EPYC, Intel Xeon).", "r²SCAN response to a field in VASP (again, by damped steps, as the Born charges had missed their sum rule), 2 runs (98 to 100 atoms): 1,378 to 2,626 s each on 16 vCPUs (AMD EPYC, Intel Xeon).", "r²SCAN+rVV10 elastic constants in VASP, with no result: 2,185 s on 16 vCPUs (Intel Xeon)."]}